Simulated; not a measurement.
{"formula": "Cu3Mg(OH)6Cl2", "space_group": "P-3m1", "property": "sound speeds, the Debye temperature, and rough estimates of the thermal conductivity", "method": {"name": "Christoffel's equation for sound, starting from the crystal as relaxed in PBE+D3", "program": "dft", "run_in": "PBE+D3", "by_quantity": ["Debye temperature, longitudinal speed of sound, transverse speed of sound: PBE+D3, from the elastic constants"], "in_general": "The elastic constants, from strained cells in the ground state's own method, give the speeds and the Debye temperature. Cahill's model gives the conductivity of a glass, and Slack's formula a rough one for the crystal, with no scattering calculated and the anharmonicity guessed from Poisson's ratio. In our test on 51 measured crystals, with r²SCAN's elastic constants, Slack's was typically off by a factor of 2.6, either way. The ground state's own program gives the stresses. Our own scripts fit the elastic constants to them, and apply the published formulas."}, "structure": {"cell": {"a": 6.249, "c": 5.7}, "sites": [["Cu", "3e", 0.5, 0, 0], ["Mg", "1a", 0, 0, 0], ["O", "6i", 0.1749, 0.8251, 0.1602], ["H", "6i", 0.202, 0.798, 0.3253], ["Cl", "2d", "1/3", "2/3", 0.6184]], "relaxed_in": "PBE+D3", "starting_structure": "a measured one from the Crystallography Open Database"}, "values": {"longitudinal_sound_speed_of_a_polycrystal_in_km/s": 4.97, "shear_sound_speed_of_a_polycrystal_in_km/s": 2.82, "Debye_mean_of_the_sound_speeds_in_km/s": 3.1, "highest_sound_speed_in_any_direction_in_km/s": 5.56, "lowest_sound_speed_in_any_direction_in_km/s": 2.49, "acoustic_impedance_of_a_polycrystal_in_MRayl": 16.6, "Debye_temperature_from_the_elastic_constants_in_K": 419, "least_lattice_thermal_conductivity_at_300_K_by_Cahill's_model_in_W/(m_K)": 1.07, "lattice_thermal_conductivity_at_300_K_by_Slack's_formula_in_W/(m_K)": 2.2}, "notes_on_the_results": {"notes": ["Sound, from the elastic constants by the DFT code's PBE+D3: in a polycrystal 4.97 km/s lengthwise and 2.82 in shear, from a bulk modulus of 47.3 GPa, a shear modulus of 26.5 GPa and a density of 3.34 g/cm³. Its acoustic impedance is 16.6 MRayl.", "The three waves' speeds in km/s are 5.56, 3.18 and 2.49 along a; 4.36, 2.49 and 2.49 along c. Over all directions they range from 2.49 to 5.56.", "Debye temperature: 419 K, from a mean speed of 3.10 km/s, which is over the single crystal's directions and weights the slowest waves most.", "Cahill's model gives 1.07 W/(m K) at 300 K for the conductivity that its lattice would have as a glass, which is roughly the least that it could have.", "Slack's formula gives 2.2 W/(m K) at 300 K, for 18 atoms in the primitive cell and a Grüneisen parameter of 1.57, which is only guessed from Poisson's ratio, 0.26. No scattering of phonons was calculated."]}, "run_times": {"this_calculation": ["PBE+D3 relaxation in a fixed cell for the elastic constants, 9 runs (36 atoms, 128 k-points, spin-polarised): from 36 s (3 steps) to 1.9 min (4 steps) on 16 vCPUs, summing to 12 min."]}}